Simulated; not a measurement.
{"fragment": "CH3", "formula": "CH3", "covered_by": "PF3*, 3 in the cell, or 2.9 a nm²", "face": "Ir(111)", "about": "Part of a network of reactions for the thermal atomic layer deposition of Ir on itself. The slab was cut from the crystal at rev-vdW-DF2's lattice (a = 3.859 Å), and is 11.1 Å thick, with its lowest 67% of atoms held. In rev-vdW-DF2's tests of this slab with Cl, CO and an adatom, a finer k-mesh than the energies' moved an energy of adsorption by up to 0.02 eV (1.0%), a wider cell (where the site was the same) by 0.05 eV (2.3%), and more held layers by 0.06 eV (2.9%), where the percentages are of those energies' mean size.", "method": "Plane-wave PAW DFT in our DFT code. rev-vdW-DF2 made the structures and vibrations, from starts that learned potentials proposed, and r²SCAN+rVV10, optB88-vdW and RPBE are single points on those structures. optB88-vdW is close kin to rev-vdW-DF2, so their agreement shows little. RPBE has no dispersion, so it binds large fragments too weakly, to the slab and to each other. A star marks what is adsorbed. Energies are electronic, with no zero-point energy unless they say so. PET-MAD ran with D3 dispersion. The slab is Ir96, with its lowest 64 atoms held, in a cell of 1.03 nm² by 27.5 Å, with a dipole correction. Its k-mesh is 2×2 shifted for structures and 3×3 shifted for energies, which are extrapolated from a Gaussian smearing of 0.2 eV. Each energy had a search for lower electronic states. rev-vdW-DF2's also tested for a magnet, and the other methods have spin only where it found one. In a bond or a structure the slab's atoms are marked (s) and the layer's (l), and z is from the slab's highest atom under the layer alone. Atoms count as bonded within 1.22 times the sum of their covalent radii plus 0.1 Å, and hollows of different stacking aren't told apart. Wavenumbers are with the slab held still, so by the reduced mass the stretch of a bond to one of its atoms is too low, by up to about half where that atom is much the lighter. The layer is held still too, so the stretch of a heavy atom's bond to one of its light atoms can be several times too low. The layer's copies are spectators, and whatever the equation names is added to them. Every structure has that same count, which stay whole on the slab but are arranged anew, and its energy is taken against the layer alone, as its own search arranged it, which needn't be the lowest way. What is added can squeeze the spectators into the rest of a small cell, which can cost more than on a wide face at this coverage. Only a metal atom that is added, bare or in a complex, may bond to spectators, and not if one of its ligands is their like. Any other bond to one counts as another species, and so as another step. Whether such a layer would form, or last at a process's temperature, isn't tested here.", "the_layer_alone_in_rev-vdW-DF2": {"copies_by_their_bonds": {"P to 1 Ir": 3}}, "known_errors": ["Against 9 binding energies of H, O and small molecules on Ru, Rh and Ir, derived from measurements, the mean absolute error was 0.33 eV (29% of the mean size) in rev-vdW-DF2, 0.49 (43%) in r²SCAN+rVV10, 0.33 (29%) in optB88-vdW and 0.29 (25%) in RPBE. In rev-vdW-DF2, all of them were too strong. RPBE's error is mostly that of NH₃ and two alkanes, which it binds too weakly or not at all. In rev-vdW-DF2, 7 differences between them of over 0.2 eV (0.61 on average) were 25% off, and 100% had the right sign. So rev-vdW-DF2 missed our pass mark (0.2 eV and 25%, with differences under 50% off and 85% right in sign). Trends between faces are barely tested. No measured case had a halogen, a precursor or a large ligand, or was on Mo or a compound.", "That check is of clean faces. Among spectators only two values were checked, water's binding among O on Ru and CO's barrier to burning among O on Rh (with 0.44 of a layer, against the measured 0.5), and the mean absolute error was 0.18 eV (20% of the mean size) in rev-vdW-DF2, 0.33 (37%) in r²SCAN+rVV10, 0.18 (21%) in optB88-vdW and 0.27 (30%) in RPBE. These are too few for a pass.", "A lower arrangement may exist. A fragment that is no step's reactant has seldom had such a start.", "Of 161 random states and tops on covered faces, a search twice as long from another seed found one lower by over 0.1 eV for 29 (18%), by 1.12 eV at most, and only a higher one for 25. It found one for 1 of the 2 that had none.", "In 14 random cases with no spin in the narrower cells, VASP's r²SCAN+rVV10 gave the saddles' heights over their two ends within 0.008 eV of this program's on average (1.0% of their mean size), and 0.04 eV at worst."], "search": "The learned potential PET-MAD relaxed 72 starts, and then 32 changes to the lowest. Another learned potential relaxed the lowest again. DFT relaxed 3 of the proposed structures.", "reaction": "CH3(g) → CH3*", "its_energy_eV": {"covered": {"rev-vdW-DF2": -2.26, "r²SCAN+rVV10": -2.16, "optB88-vdW": -2.27, "RPBE": -1.74, "range": "0.53 eV, 25% of their mean size (0.11 eV without RPBE)", "signs": "agree"}, "clean": {"rev-vdW-DF2": -2.22, "r²SCAN+rVV10": -2.16, "optB88-vdW": -2.19, "RPBE": -1.69}}, "rise_from_the_clean_face_eV": {"rev-vdW-DF2": -0.04, "r²SCAN+rVV10": 0.0, "optB88-vdW": -0.08, "RPBE": -0.05, "range": "0.08 eV, of values near zero (0.08 eV without RPBE)", "signs": "too near zero to tell"}, "in_rev-vdW-DF2": {"bonded": "C to 1 Ir", "bonded_on_the_clean_face": "C to 1 Ir", "bonds_to_the_slab_Å": {"C1–Ir(s)": [2.12]}, "own_bonds_Å": {"C1–H2": 1.1, "C1–H3": 1.1, "C1–H4": 1.1}, "bader_charge_e": -0.1, "bader_charges_e": {"C1": -0.14, "H2": 0.02, "H3": 0.02, "H4": 0.02}, "work_function_eV": {"the_layer_alone": 5.55, "with_it": 5.43}, "wavenumbers_cm-1": "51 112 115 477 749 752 1179 1386 1387 2928 3017 3019", "to_the_nearest_spectators_Å": ["H2–F(l) 3.08", "H3–F(l) 3.11", "H4–F(l) 3.13"], "structure_Å": "C1 0.00 0.00 2.03; H2 0.61 -0.84 2.39; H3 0.43 0.94 2.40; H4 -1.03 -0.10 2.40; Ir(s) -0.02 0.02 -0.09; F(l) 2.01 -3.53 2.93; F(l) 2.04 3.54 2.92; F(l) -4.11 0.03 2.92"}, "run_times": ["a search for a fragment's layers with the learned potential PET-MAD (128 atoms): 2,328 s on 16 vCPUs (AMD EPYC).", "anneals by molecular dynamics, and relaxations with a learned potential, and not DFT (108 atoms): 124 s on one shared H100.", "relaxations with a learned potential, and not DFT, 2 runs (108 to 112 atoms): 2 to 5 s each on one shared H100.", "rev-vdW-DF2 relaxation of a slab in our DFT code, 8 runs (108 to 112 atoms): 72 to 245 s each on 16 vCPUs (AMD EPYC, Intel Xeon).", "rev-vdW-DF2 single point on a slab in our DFT code, with a search for lower electronic states, 3 runs (108 to 112 atoms): 36 to 1,218 s each on 16 vCPUs (AMD EPYC, Intel Xeon).", "a search for a fragment's poses with the learned potential PET-MAD (100 atoms): 99 s on 16 vCPUs (AMD EPYC).", "a search for a fragment's poses among spectators with the learned potential PET-MAD (112 atoms): 376 s on 16 vCPUs (Intel Xeon).", "r²SCAN+rVV10 single point on a slab in our DFT code, with a search for lower electronic states, 2 runs (108 to 112 atoms): 253 to 615 s each on 16 vCPUs (AMD EPYC, Intel Xeon).", "optB88-vdW single point on a slab in our DFT code, with a search for lower electronic states, 2 runs (108 to 112 atoms): 64 to 204 s each on 16 vCPUs (AMD EPYC, Intel Xeon).", "RPBE single point on a slab in our DFT code, with a search for lower electronic states, 2 runs (108 to 112 atoms): 71 to 96 s each on 16 vCPUs (AMD EPYC, Intel Xeon).", "rev-vdW-DF2 force constants of an adsorbate by finite differences in our DFT code (112 atoms): 831 s on 16 vCPUs (Intel Xeon)."]}